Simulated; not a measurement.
{"formula": "MgZn7O8", "space_group": "Cm", "property": "electronic permittivity and Born charges", "method": {"name": "HSE06 perturbation theory, with the ions held, on the structure from r²SCAN", "program": "dft", "known_error": "In our tests of HSE06 on 19 crystals without moments, the electronic permittivity was typically 2% from the measured one, and at worst 35% too low."}, "notes": ["Those differ slightly, which adds to the error of any difference between the runs, and can by itself fail a check.", "The indices and the reflectance, at normal incidence, hold well below the gap and above the vibrations, and the polarisability is by Clausius and Mossotti's relation. A single permittivity is a mean over directions, and the single index and the reflectance follow from the mean electronic permittivity. The principal indices are listed lowest first, and the birefringence is their spread.", "Tensors have x along a and y in the plane of a and b, and a Born tensor is that of the atom at its site's listed position, with a row for each direction of the field. An element's sites are numbered in the structure's order.", "The structure's stability wasn't tested in HSE06.", "The remaining notes are on the crystal's structure and ground state.", "The gap of an oxide of Zn, Cd, In or tetravalent Sn in r²SCAN is often half the real one."], "caution": "Some of these results are doubtful; see the notes after them.", "values": {"electronic_permittivity": 3.62, "refractive_index": 1.9, "principal_refractive_indices": [1.897, 1.899, 1.912], "birefringence": 0.016, "reflectance_below_the_gap": 0.097, "electronic_polarisability_Å3_per_formula_unit": 21.0, "electronic_permittivity_tensor": [[3.66, 0, 0], [0, 3.61, 0], [0, 0, 3.6]], "born_charges_e": [{"site": "Mg", "mean": 1.94, "tensor": [[1.99, 0, 0.01], [0, 1.91, 0], [0, 0, 1.91]]}, {"site": "Zn1", "mean": 2.08, "tensor": [[2.09, 0, 0.09], [0, 2.07, 0], [0.01, 0, 2.08]]}, {"site": "Zn2", "mean": 2.06, "tensor": [[2.12, 0, -0.03], [0, 1.94, 0], [-0.03, 0, 2.11]]}, {"site": "Zn3", "mean": 2.07, "tensor": [[2.07, 0, 0], [0, 2.07, 0], [-0.08, 0, 2.08]]}, {"site": "Zn4", "mean": 2.06, "tensor": [[2.14, -0.04, 0.01], [-0.03, 2.07, -0.07], [0.01, -0.07, 1.98]]}, {"site": "Zn5", "mean": 2.06, "tensor": [[2.05, -0.08, -0.05], [-0.08, 2.07, 0], [0.03, 0, 2.06]]}, {"site": "O1", "mean": -2.02, "tensor": [[-1.82, 0, 0.01], [0, -2.1, 0], [-0.01, 0, -2.14]]}, {"site": "O2", "mean": -2.09, "tensor": [[-2.08, 0, -0.02], [0, -2.09, 0], [-0.01, 0, -2.09]]}, {"site": "O3", "mean": -2.11, "tensor": [[-2.14, 0, 0], [0, -2.09, 0], [0.02, 0, -2.09]]}, {"site": "O4", "mean": -2.01, "tensor": [[-2.14, 0, 0.1], [0, -2.1, 0], [0.1, 0, -1.78]]}, {"site": "O5", "mean": -2.0, "tensor": [[-2.12, -0.1, -0.04], [-0.1, -1.86, 0.14], [-0.05, 0.14, -2.02]]}, {"site": "O6", "mean": -2.08, "tensor": [[-2.12, 0, 0], [0.03, -2.07, -0.02], [0, -0.02, -2.05]]}]}, "structure": {"cell": {"a": 10.398, "b": 6.478, "c": 7.649, "beta": 132.82}, "sites": [["Mg", "2a", 0, 0, 0], ["Zn", "2a", 0.0854, 0, 0.6678], ["Zn", "2a", 0.5023, 0, 0.0019], ["Zn", "2a", 0.5832, 0, 0.6656], ["Zn", "4b", 0.2499, 0.2514, 0.4994], ["Zn", "4b", 0.3349, 0.2482, 0.167], ["O", "2a", 0.1894, 0, 0.9999], ["O", "2a", 0.2754, 0, 0.6672], ["O", "2a", 0.6926, 0, 0.0006], ["O", "2a", 0.775, 0, 0.6682], ["O", "4b", 0.0245, 0.2493, 0.166], ["O", "4b", 0.441, 0.2505, 0.5001]], "relaxed_in": "r²SCAN", "starting_structure": "an ordered model of a disordered alloy, made by putting other elements into a structure from the Materials Project or the Crystallography Open Database and relaxing it with the learned potential PET-OMat"}, "ground_state": {"method": "r²SCAN", "program": "dft", "energy_above_hull_meV_per_atom": 12, "magnetic_order": "none"}, "notes_on_the_results": {"notes": ["The field's k-mesh was a little too coarse. So HSE06's response is corrected by two thirds of the change that r²SCAN shows from that mesh to a converged one, since HSE06's electronic permittivity changed by about that share in our tests. Uncorrected, the mean electronic permittivity is 3.55."]}, "run_times": {"this_property": ["HSE06 single point (16 atoms, 3×3×3 k-mesh): 19 s on 16 vCPUs (AMD EPYC).", "HSE06 DFPT permittivity and Born charges with their ground state (16 atoms, 3×3×3 k-mesh): 6.7 min on 16 vCPUs (AMD EPYC).", "r²SCAN DFPT permittivity and Born charges with their ground state (16 atoms, 3×3×3 k-mesh): 39 s on 16 vCPUs (AMD EPYC).", "r²SCAN DFPT permittivity and Born charges with their ground state (16 atoms, 96 k-points, 336-point k-mesh for the density and further k-points of its own for the field's response): 5.1 min on 4 vCPUs (AMD EPYC).", "Together these used 2.4 vCPU-hours."]}}